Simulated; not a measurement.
{"formula": "Ag3ClF2", "space_group": "Pmmn", "property": "band gap", "method": {"name": "HSE06, without phonons or spin–orbit coupling, but for the values that name the coupling", "program": "dft", "known_error": "In our tests on 80 compounds of Cu or Ag, HSE06 missed the measured gap by 0.35 eV on average, and was usually too narrow."}, "notes": ["HSE06's band edges were sought on its k-mesh, at points where the ground state's bands lie at or near their edges, and where its own levels pointed to a narrower gap. So a place that symmetry doesn't fix is usually taken from those bands, and is only rough.", "Coordinates of k are in the reciprocal axes of the conventional cell."], "structure": {"origin_choice": 2, "cell": {"a": 5.122, "b": 10.284, "c": 3.79}, "sites": [["Ag", "2a", 0.25, 0.25, 0.2231], ["Ag", "4e", 0.25, 0.5556, 0.2326], ["Cl", "2b", 0.25, 0.75, 0.7528], ["F", "4e", 0.25, 0.0863, 0.7234]], "relaxed_in": "r²SCAN", "starting_structure": "a calculated one from the Open Quantum Materials Database"}, "values": {"band_gap_eV": 1.54, "gap_type": "indirect", "valence_top_at": "near k = (0.5, 0.49, 0.36)", "conduction_bottom_at": "Γ", "least_direct_gap_eV": 1.93, "least_direct_gap_at": "Γ", "band_gap_with_spin_orbit_eV": 1.52}, "ground_state": {"method": "r²SCAN", "program": "dft", "energy_above_hull_meV_per_atom": 3, "band_gap_eV": 0.49, "magnetic_order": "none"}, "notes_on_the_results": {"notes": ["The gap with spin–orbit coupling is HSE06's, less the 0.02 eV that the coupling takes from the gap in r²SCAN on this structure."]}, "run_times": {"this_property": ["HSE06 single point with band energies (12 atoms, 108 k-points, bands at 7 k-points): 18 s on 16 vCPUs (AMD EPYC).", "r²SCAN+SOC single point with band energies (12 atoms, 80 k-points, with a search for the band edges over many further k-points): 7 s on 16 vCPUs (AMD EPYC).", "Together these used 6.7 vCPU-minutes.", "Of these, the runs added for a study of the band edges with spin–orbit coupling (methods run: r²SCAN+SOC) used 1.9 vCPU-minutes.", "A calculation may also rest on runs that weren't added for it."]}}